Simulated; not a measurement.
{"series": "A molecule breaks one of a surface atom's bonds (the etchant: FNO; the proton's relay: none; the atom's end groups: F₃; the atom's bonds to the solid: 1; the earlier steps: 1 × HF; the kind of bond: one to the solid)", "what_changes": "the surface and its site", "about": "These values are gathered from the members' own records, and the series may have further members that aren't given here. A pair of members is compared in the methods that have both. The methods disagree on it if two put it in opposite orders, each by more than any stated margin, and it's otherwise too close to tell if one is within that margin. Signs are counted likewise. A percentage is null where the mean size is within the margin. Agreement between methods doesn't show that they're right.", "quantities": [{"quantity": "the barrier from the lowest earlier minimum on the surface to the saddle, in eV", "methods_and_checks": ["Plane-wave PAW DFT on slabs in VASP 6.6.1, with no zero-point terms. A learned potential proposed the structures, r²SCAN+rVV10 converged them, and any other method is a single point on those. Where 17 saddles from the same search were set against experiments, mostly for small molecules on silicon and metals, r²SCAN+rVV10's energy from the gas was off by 0.38 eV on average (70% of their mean size), and too low in 16. Against seven measured activation energies of eliminations from silanes, halodisilanes and germanes in the gas, r²SCAN+rVV10 with zero-point terms was off by 0.18 eV on average (8%), and missed our mark on the changes between like reactions (0.28 eV off, or about 100% of their mean size). On those molecules ωB97M-V (7%) and CCSD(T) (5%) met our marks. The highest step of one atom's removal didn't predict the measured activation energies of eight whole etches of Si and SiO₂, and missed our mark. Three of those, all by halogens or their atoms, had a stage for which no path to a stable product was found, and the other five were off by 0.8 eV on average (about 80%). These checks, and any counts of repeated searches, are from calculations in our DFT code, another code. The quickest 26 of 28 steps that were searched afresh in both codes had the same sort of outcome, though in one a search found only a part of the path. Their r²SCAN+rVV10 barriers and other energies differed by a mean 0.018 eV (under 2%), and by at most 0.05 eV but for two reaction energies (0.13 and 0.28 eV), whose searches probably found different products. The other 2 weren't compared. RPBE has no dispersion term, so can put a state that dispersion binds, as it does a large adsorbed molecule, far too high. The methods' agreement is therefore also counted without it. A value “on a cluster” is a hybrid's on the slab, corrected to the named method on a cluster that is cut from it, and so isn't independent of that hybrid's."], "members": [{"member": "amorphous SiO₂ with 4.1 F per nm²; site 2; (*O)SiF₃; bond to *O (a back bond)", "note": "Its own record lists a doubt.", "r²SCAN+rVV10": 0.31, "CCSD(T) on a cluster": 0.48, "HSE06-D3(BJ)": 0.53, "rev-vdW-DF2": 0.44, "RPBE": 1.19, "ωB97M-V on a cluster": 0.49}, {"member": "α-quartz SiO₂(0001) with 9.7 F per nm²; site 1; (*O)SiF₃; bond to *O (a back bond)", "note": "Its own record lists a doubt.", "r²SCAN+rVV10": 0.97, "CCSD(T) on a cluster": 1.09, "HSE06-D3(BJ)": 1.22, "rev-vdW-DF2": 1.1, "RPBE": 1.76, "ωB97M-V on a cluster": 1.09}, {"member": "α-quartz SiO₂(0001) with 9.7 geminal silanols per nm²; site 1; (*O)SiF₃; bond to *O (a back bond)", "note": "Its own record lists a doubt.", "r²SCAN+rVV10": 0.95, "CCSD(T) on a cluster": 1.1, "HSE06-D3(BJ)": 1.16, "rev-vdW-DF2": 0.92, "RPBE": 1.49, "ωB97M-V on a cluster": 1.19}], "agreement": {"margin": 0.03, "all methods but CCSD(T) on a cluster and RPBE and ωB97M-V on a cluster": {"on_each_member's_sign": {"agree": 3, "disagree": 0}, "on_each_pair's_order": {"agree": 2, "disagree": 0, "too_close_to_tell": 1}}, "all methods": {"on_each_member's_sign": {"agree": 3, "disagree": 0}, "on_each_pair's_order": {"agree": 2, "disagree": 1}}, "HSE06-D3(BJ) against r²SCAN+rVV10": {"on_each_member's_sign": {"agree": 3, "disagree": 0}, "on_each_pair's_order": {"agree": 2, "disagree": 0, "too_close_to_tell": 1}, "mean_difference": 0.227, "mean_absolute_difference_as_percent_of_the_mean_size": 30.5, "mean_absolute_difference_in_changes_between_members_as_percent_of_their_mean_size": 6.1}, "rev-vdW-DF2 against r²SCAN+rVV10": {"on_each_member's_sign": {"agree": 3, "disagree": 0}, "on_each_pair's_order": {"agree": 2, "disagree": 0, "too_close_to_tell": 1}, "mean_difference": 0.0767, "mean_absolute_difference_as_percent_of_the_mean_size": 13.0, "mean_absolute_difference_in_changes_between_members_as_percent_of_their_mean_size": 24.2}, "CCSD(T) on a cluster against r²SCAN+rVV10": {"on_each_member's_sign": {"agree": 3, "disagree": 0}, "on_each_pair's_order": {"agree": 2, "disagree": 0, "too_close_to_tell": 1}, "mean_difference": 0.147, "mean_absolute_difference_as_percent_of_the_mean_size": 19.7, "mean_absolute_difference_in_changes_between_members_as_percent_of_their_mean_size": 7.6}, "RPBE against r²SCAN+rVV10": {"on_each_member's_sign": {"agree": 3, "disagree": 0}, "on_each_pair's_order": {"agree": 2, "disagree": 0, "too_close_to_tell": 1}, "mean_difference": 0.737, "mean_absolute_difference_as_percent_of_the_mean_size": 99.1, "mean_absolute_difference_in_changes_between_members_as_percent_of_their_mean_size": 51.5}, "ωB97M-V on a cluster against r²SCAN+rVV10": {"on_each_member's_sign": {"agree": 3, "disagree": 0}, "on_each_pair's_order": {"agree": 2, "disagree": 0, "too_close_to_tell": 1}, "mean_difference": 0.18, "mean_absolute_difference_as_percent_of_the_mean_size": 24.2, "mean_absolute_difference_in_changes_between_members_as_percent_of_their_mean_size": 18.2}}}, {"quantity": "the largest rise on the whole way from the reactants to the products, any desorption included, in eV", "methods_and_checks": ["Plane-wave PAW DFT on slabs in VASP 6.6.1, with no zero-point terms. A learned potential proposed the structures, r²SCAN+rVV10 converged them, and any other method is a single point on those. Where 17 saddles from the same search were set against experiments, mostly for small molecules on silicon and metals, r²SCAN+rVV10's energy from the gas was off by 0.38 eV on average (70% of their mean size), and too low in 16. Against seven measured activation energies of eliminations from silanes, halodisilanes and germanes in the gas, r²SCAN+rVV10 with zero-point terms was off by 0.18 eV on average (8%), and missed our mark on the changes between like reactions (0.28 eV off, or about 100% of their mean size). On those molecules ωB97M-V (7%) and CCSD(T) (5%) met our marks. The highest step of one atom's removal didn't predict the measured activation energies of eight whole etches of Si and SiO₂, and missed our mark. Three of those, all by halogens or their atoms, had a stage for which no path to a stable product was found, and the other five were off by 0.8 eV on average (about 80%). These checks, and any counts of repeated searches, are from calculations in our DFT code, another code. The quickest 26 of 28 steps that were searched afresh in both codes had the same sort of outcome, though in one a search found only a part of the path. Their r²SCAN+rVV10 barriers and other energies differed by a mean 0.018 eV (under 2%), and by at most 0.05 eV but for two reaction energies (0.13 and 0.28 eV), whose searches probably found different products. The other 2 weren't compared. RPBE has no dispersion term, so can put a state that dispersion binds, as it does a large adsorbed molecule, far too high. The methods' agreement is therefore also counted without it. A value “on a cluster” is a hybrid's on the slab, corrected to the named method on a cluster that is cut from it, and so isn't independent of that hybrid's."], "members": [{"member": "amorphous SiO₂ with 4.1 F per nm²; site 2; (*O)SiF₃; bond to *O (a back bond)", "note": "Its own record lists a doubt.", "r²SCAN+rVV10": 0.31, "CCSD(T) on a cluster": 0.48, "HSE06-D3(BJ)": 0.53, "rev-vdW-DF2": 0.44, "RPBE": 1.19, "ωB97M-V on a cluster": 0.49}, {"member": "α-quartz SiO₂(0001) with 9.7 F per nm²; site 1; (*O)SiF₃; bond to *O (a back bond)", "note": "Its own record lists a doubt.", "r²SCAN+rVV10": 0.97, "CCSD(T) on a cluster": 1.09, "HSE06-D3(BJ)": 1.22, "rev-vdW-DF2": 1.1, "RPBE": 1.85, "ωB97M-V on a cluster": 1.09}, {"member": "α-quartz SiO₂(0001) with 9.7 geminal silanols per nm²; site 1; (*O)SiF₃; bond to *O (a back bond)", "note": "Its own record lists a doubt.", "r²SCAN+rVV10": 0.95, "CCSD(T) on a cluster": 1.1, "HSE06-D3(BJ)": 1.16, "rev-vdW-DF2": 0.92, "RPBE": 1.52, "ωB97M-V on a cluster": 1.19}], "agreement": {"margin": 0.03, "all methods but CCSD(T) on a cluster and RPBE and ωB97M-V on a cluster": {"on_each_member's_sign": {"agree": 3, "disagree": 0}, "on_each_pair's_order": {"agree": 2, "disagree": 0, "too_close_to_tell": 1}}, "all methods": {"on_each_member's_sign": {"agree": 3, "disagree": 0}, "on_each_pair's_order": {"agree": 2, "disagree": 1}}, "HSE06-D3(BJ) against r²SCAN+rVV10": {"on_each_member's_sign": {"agree": 3, "disagree": 0}, "on_each_pair's_order": {"agree": 2, "disagree": 0, "too_close_to_tell": 1}, "mean_difference": 0.227, "mean_absolute_difference_as_percent_of_the_mean_size": 30.5, "mean_absolute_difference_in_changes_between_members_as_percent_of_their_mean_size": 6.1}, "rev-vdW-DF2 against r²SCAN+rVV10": {"on_each_member's_sign": {"agree": 3, "disagree": 0}, "on_each_pair's_order": {"agree": 2, "disagree": 0, "too_close_to_tell": 1}, "mean_difference": 0.0767, "mean_absolute_difference_as_percent_of_the_mean_size": 13.0, "mean_absolute_difference_in_changes_between_members_as_percent_of_their_mean_size": 24.2}, "CCSD(T) on a cluster against r²SCAN+rVV10": {"on_each_member's_sign": {"agree": 3, "disagree": 0}, "on_each_pair's_order": {"agree": 2, "disagree": 0, "too_close_to_tell": 1}, "mean_difference": 0.147, "mean_absolute_difference_as_percent_of_the_mean_size": 19.7, "mean_absolute_difference_in_changes_between_members_as_percent_of_their_mean_size": 7.6}, "RPBE against r²SCAN+rVV10": {"on_each_member's_sign": {"agree": 3, "disagree": 0}, "on_each_pair's_order": {"agree": 2, "disagree": 0, "too_close_to_tell": 1}, "mean_difference": 0.777, "mean_absolute_difference_as_percent_of_the_mean_size": 104.5, "mean_absolute_difference_in_changes_between_members_as_percent_of_their_mean_size": 47.0}, "ωB97M-V on a cluster against r²SCAN+rVV10": {"on_each_member's_sign": {"agree": 3, "disagree": 0}, "on_each_pair's_order": {"agree": 2, "disagree": 0, "too_close_to_tell": 1}, "mean_difference": 0.18, "mean_absolute_difference_as_percent_of_the_mean_size": 24.2, "mean_absolute_difference_in_changes_between_members_as_percent_of_their_mean_size": 18.2}}}, {"quantity": "the saddle's energy from the gas, in eV", "methods_and_checks": ["Plane-wave PAW DFT on slabs in VASP 6.6.1, with no zero-point terms. A learned potential proposed the structures, r²SCAN+rVV10 converged them, and any other method is a single point on those. Where 17 saddles from the same search were set against experiments, mostly for small molecules on silicon and metals, r²SCAN+rVV10's energy from the gas was off by 0.38 eV on average (70% of their mean size), and too low in 16. Against seven measured activation energies of eliminations from silanes, halodisilanes and germanes in the gas, r²SCAN+rVV10 with zero-point terms was off by 0.18 eV on average (8%), and missed our mark on the changes between like reactions (0.28 eV off, or about 100% of their mean size). On those molecules ωB97M-V (7%) and CCSD(T) (5%) met our marks. The highest step of one atom's removal didn't predict the measured activation energies of eight whole etches of Si and SiO₂, and missed our mark. Three of those, all by halogens or their atoms, had a stage for which no path to a stable product was found, and the other five were off by 0.8 eV on average (about 80%). These checks, and any counts of repeated searches, are from calculations in our DFT code, another code. The quickest 26 of 28 steps that were searched afresh in both codes had the same sort of outcome, though in one a search found only a part of the path. Their r²SCAN+rVV10 barriers and other energies differed by a mean 0.018 eV (under 2%), and by at most 0.05 eV but for two reaction energies (0.13 and 0.28 eV), whose searches probably found different products. The other 2 weren't compared. RPBE has no dispersion term, so can put a state that dispersion binds, as it does a large adsorbed molecule, far too high. The methods' agreement is therefore also counted without it. A value “on a cluster” is a hybrid's on the slab, corrected to the named method on a cluster that is cut from it, and so isn't independent of that hybrid's."], "members": [{"member": "amorphous SiO₂ with 4.1 F per nm²; site 2; (*O)SiF₃; bond to *O (a back bond)", "note": "Its own record lists a doubt.", "r²SCAN+rVV10": 0.07, "CCSD(T) on a cluster": 0.31, "HSE06-D3(BJ)": 0.39, "rev-vdW-DF2": 0.28, "RPBE": 1.21, "ωB97M-V on a cluster": 0.32}, {"member": "α-quartz SiO₂(0001) with 9.7 F per nm²; site 1; (*O)SiF₃; bond to *O (a back bond)", "note": "Its own record lists a doubt.", "r²SCAN+rVV10": 0.7, "CCSD(T) on a cluster": 0.94, "HSE06-D3(BJ)": 1.07, "rev-vdW-DF2": 0.91, "RPBE": 1.85, "ωB97M-V on a cluster": 0.95}, {"member": "α-quartz SiO₂(0001) with 9.7 geminal silanols per nm²; site 1; (*O)SiF₃; bond to *O (a back bond)", "note": "Its own record lists a doubt.", "r²SCAN+rVV10": 0.54, "CCSD(T) on a cluster": 0.78, "HSE06-D3(BJ)": 0.96, "rev-vdW-DF2": 0.67, "RPBE": 1.52, "ωB97M-V on a cluster": 0.96}], "agreement": {"margin": 0.03, "all methods but CCSD(T) on a cluster and RPBE and ωB97M-V on a cluster": {"on_each_member's_sign": {"agree": 3, "disagree": 0}, "on_each_pair's_order": {"agree": 3, "disagree": 0}}, "all methods": {"on_each_member's_sign": {"agree": 3, "disagree": 0}, "on_each_pair's_order": {"agree": 2, "disagree": 0, "too_close_to_tell": 1}}, "HSE06-D3(BJ) against r²SCAN+rVV10": {"on_each_member's_sign": {"agree": 3, "disagree": 0}, "on_each_pair's_order": {"agree": 3, "disagree": 0}, "mean_difference": 0.37, "mean_absolute_difference_as_percent_of_the_mean_size": 84.7, "mean_absolute_difference_in_changes_between_members_as_percent_of_their_mean_size": 15.9}, "rev-vdW-DF2 against r²SCAN+rVV10": {"on_each_member's_sign": {"agree": 3, "disagree": 0}, "on_each_pair's_order": {"agree": 3, "disagree": 0}, "mean_difference": 0.183, "mean_absolute_difference_as_percent_of_the_mean_size": 42.0, "mean_absolute_difference_in_changes_between_members_as_percent_of_their_mean_size": 12.7}, "CCSD(T) on a cluster against r²SCAN+rVV10": {"on_each_member's_sign": {"agree": 3, "disagree": 0}, "on_each_pair's_order": {"agree": 3, "disagree": 0}, "mean_difference": 0.24, "mean_absolute_difference_as_percent_of_the_mean_size": 55.0, "mean_absolute_difference_in_changes_between_members_as_percent_of_their_mean_size": 0.0}, "RPBE against r²SCAN+rVV10": {"on_each_member's_sign": {"agree": 3, "disagree": 0}, "on_each_pair's_order": {"agree": 3, "disagree": 0}, "mean_difference": 1.09, "mean_absolute_difference_as_percent_of_the_mean_size": 249.6, "mean_absolute_difference_in_changes_between_members_as_percent_of_their_mean_size": 27.0}, "ωB97M-V on a cluster against r²SCAN+rVV10": {"on_each_member's_sign": {"agree": 3, "disagree": 0}, "on_each_pair's_order": {"agree": 2, "disagree": 0, "too_close_to_tell": 1}, "mean_difference": 0.307, "mean_absolute_difference_as_percent_of_the_mean_size": 70.2, "mean_absolute_difference_in_changes_between_members_as_percent_of_their_mean_size": 27.0}}}, {"quantity": "the adsorption energy, in eV", "methods_and_checks": ["Plane-wave PAW DFT on slabs in VASP 6.6.1, with no zero-point terms. A learned potential proposed the structures, r²SCAN+rVV10 converged them, and any other method is a single point on those. Where 17 saddles from the same search were set against experiments, mostly for small molecules on silicon and metals, r²SCAN+rVV10's energy from the gas was off by 0.38 eV on average (70% of their mean size), and too low in 16. Against seven measured activation energies of eliminations from silanes, halodisilanes and germanes in the gas, r²SCAN+rVV10 with zero-point terms was off by 0.18 eV on average (8%), and missed our mark on the changes between like reactions (0.28 eV off, or about 100% of their mean size). On those molecules ωB97M-V (7%) and CCSD(T) (5%) met our marks. The highest step of one atom's removal didn't predict the measured activation energies of eight whole etches of Si and SiO₂, and missed our mark. Three of those, all by halogens or their atoms, had a stage for which no path to a stable product was found, and the other five were off by 0.8 eV on average (about 80%). These checks, and any counts of repeated searches, are from calculations in our DFT code, another code. The quickest 26 of 28 steps that were searched afresh in both codes had the same sort of outcome, though in one a search found only a part of the path. Their r²SCAN+rVV10 barriers and other energies differed by a mean 0.018 eV (under 2%), and by at most 0.05 eV but for two reaction energies (0.13 and 0.28 eV), whose searches probably found different products. The other 2 weren't compared. RPBE has no dispersion term, so can put a state that dispersion binds, as it does a large adsorbed molecule, far too high. The methods' agreement is therefore also counted without it. A value “on a cluster” is a hybrid's on the slab, corrected to the named method on a cluster that is cut from it, and so isn't independent of that hybrid's."], "members": [{"member": "amorphous SiO₂ with 4.1 F per nm²; site 2; (*O)SiF₃; bond to *O (a back bond)", "note": "Its own record lists a doubt.", "r²SCAN+rVV10": -0.23, "CCSD(T) on a cluster": -0.17, "HSE06-D3(BJ)": -0.14, "rev-vdW-DF2": -0.16, "RPBE": 0.02, "ωB97M-V on a cluster": -0.18}, {"member": "α-quartz SiO₂(0001) with 9.7 F per nm²; site 1; (*O)SiF₃; bond to *O (a back bond)", "note": "Its own record lists a doubt.", "r²SCAN+rVV10": -0.27, "CCSD(T) on a cluster": -0.15, "HSE06-D3(BJ)": -0.15, "rev-vdW-DF2": -0.19, "RPBE": 0.09, "ωB97M-V on a cluster": -0.14}, {"member": "α-quartz SiO₂(0001) with 9.7 geminal silanols per nm²; site 1; (*O)SiF₃; bond to *O (a back bond)", "note": "Its own record lists a doubt.", "r²SCAN+rVV10": -0.3, "CCSD(T) on a cluster": -0.23, "HSE06-D3(BJ)": -0.2, "rev-vdW-DF2": -0.25, "RPBE": 0.03, "ωB97M-V on a cluster": -0.2}], "agreement": {"margin": 0.03, "all methods but CCSD(T) on a cluster and RPBE and ωB97M-V on a cluster": {"on_each_member's_sign": {"agree": 3, "disagree": 0}, "on_each_pair's_order": {"agree": 1, "disagree": 0, "too_close_to_tell": 2}}, "all methods": {"on_each_member's_sign": {"agree": 0, "disagree": 1, "too_close_to_tell": 2}, "on_each_pair's_order": {"agree": 0, "disagree": 1, "too_close_to_tell": 2}}, "HSE06-D3(BJ) against r²SCAN+rVV10": {"on_each_member's_sign": {"agree": 3, "disagree": 0}, "on_each_pair's_order": {"agree": 1, "disagree": 0, "too_close_to_tell": 2}, "mean_difference": 0.103, "mean_absolute_difference_as_percent_of_the_mean_size": 38.8, "mean_absolute_difference_in_changes_between_members_as_percent_of_their_mean_size": 42.9}, "rev-vdW-DF2 against r²SCAN+rVV10": {"on_each_member's_sign": {"agree": 3, "disagree": 0}, "on_each_pair's_order": {"agree": 1, "disagree": 0, "too_close_to_tell": 2}, "mean_difference": 0.0667, "mean_absolute_difference_as_percent_of_the_mean_size": 25.0, "mean_absolute_difference_in_changes_between_members_as_percent_of_their_mean_size": 42.9}, "CCSD(T) on a cluster against r²SCAN+rVV10": {"on_each_member's_sign": {"agree": 3, "disagree": 0}, "on_each_pair's_order": {"agree": 1, "disagree": 0, "too_close_to_tell": 2}, "mean_difference": 0.0833, "mean_absolute_difference_as_percent_of_the_mean_size": 31.2, "mean_absolute_difference_in_changes_between_members_as_percent_of_their_mean_size": 85.7}, "RPBE against r²SCAN+rVV10": {"on_each_member's_sign": {"agree": 0, "disagree": 1, "too_close_to_tell": 2}, "on_each_pair's_order": {"agree": 0, "disagree": 1, "too_close_to_tell": 2}, "mean_difference": 0.313, "mean_absolute_difference_as_percent_of_the_mean_size": 117.5, "mean_absolute_difference_in_changes_between_members_as_percent_of_their_mean_size": 157.1}, "ωB97M-V on a cluster against r²SCAN+rVV10": {"on_each_member's_sign": {"agree": 3, "disagree": 0}, "on_each_pair's_order": {"agree": 0, "disagree": 1, "too_close_to_tell": 2}, "mean_difference": 0.0933, "mean_absolute_difference_as_percent_of_the_mean_size": 35.0, "mean_absolute_difference_in_changes_between_members_as_percent_of_their_mean_size": 114.3}}}, {"quantity": "the reaction energy, in eV", "methods_and_checks": ["Plane-wave PAW DFT on slabs in VASP 6.6.1, with no zero-point terms. A learned potential proposed the structures, r²SCAN+rVV10 converged them, and any other method is a single point on those. Where 17 saddles from the same search were set against experiments, mostly for small molecules on silicon and metals, r²SCAN+rVV10's energy from the gas was off by 0.38 eV on average (70% of their mean size), and too low in 16. Against seven measured activation energies of eliminations from silanes, halodisilanes and germanes in the gas, r²SCAN+rVV10 with zero-point terms was off by 0.18 eV on average (8%), and missed our mark on the changes between like reactions (0.28 eV off, or about 100% of their mean size). On those molecules ωB97M-V (7%) and CCSD(T) (5%) met our marks. The highest step of one atom's removal didn't predict the measured activation energies of eight whole etches of Si and SiO₂, and missed our mark. Three of those, all by halogens or their atoms, had a stage for which no path to a stable product was found, and the other five were off by 0.8 eV on average (about 80%). These checks, and any counts of repeated searches, are from calculations in our DFT code, another code. The quickest 26 of 28 steps that were searched afresh in both codes had the same sort of outcome, though in one a search found only a part of the path. Their r²SCAN+rVV10 barriers and other energies differed by a mean 0.018 eV (under 2%), and by at most 0.05 eV but for two reaction energies (0.13 and 0.28 eV), whose searches probably found different products. The other 2 weren't compared. RPBE has no dispersion term, so can put a state that dispersion binds, as it does a large adsorbed molecule, far too high. The methods' agreement is therefore also counted without it. A value “on a cluster” is a hybrid's on the slab, corrected to the named method on a cluster that is cut from it, and so isn't independent of that hybrid's."], "members": [{"member": "amorphous SiO₂ with 4.1 F per nm²; site 2; (*O)SiF₃; bond to *O (a back bond)", "note": "Its own record lists a doubt. It's to the lowest product found. The path's own is -0.08 eV in r²SCAN+rVV10.", "r²SCAN+rVV10": -0.17, "HSE06-D3(BJ)": -0.15, "rev-vdW-DF2": -0.22, "RPBE": -0.42}, {"member": "α-quartz SiO₂(0001) with 9.7 F per nm²; site 1; (*O)SiF₃; bond to *O (a back bond)", "note": "Its own record lists a doubt.", "r²SCAN+rVV10": -0.11, "CCSD(T) on a cluster": -0.13, "HSE06-D3(BJ)": -0.07, "rev-vdW-DF2": -0.21, "RPBE": -0.55, "ωB97M-V on a cluster": -0.01}, {"member": "α-quartz SiO₂(0001) with 9.7 geminal silanols per nm²; site 1; (*O)SiF₃; bond to *O (a back bond)", "note": "Its own record lists a doubt. It's to the lowest product found. The path's own is +0.36 eV in r²SCAN+rVV10.", "r²SCAN+rVV10": 0.15, "HSE06-D3(BJ)": 0.12, "rev-vdW-DF2": 0.06, "RPBE": -0.44}], "agreement": {"margin": 0.03, "all methods but RPBE and CCSD(T) on a cluster and ωB97M-V on a cluster": {"on_each_member's_sign": {"agree": 3, "disagree": 0}, "on_each_pair's_order": {"agree": 2, "disagree": 0, "too_close_to_tell": 1}}, "all methods": {"on_each_member's_sign": {"agree": 1, "disagree": 1, "too_close_to_tell": 1}, "on_each_pair's_order": {"agree": 1, "disagree": 1, "too_close_to_tell": 1}}, "HSE06-D3(BJ) against r²SCAN+rVV10": {"on_each_member's_sign": {"agree": 3, "disagree": 0}, "on_each_pair's_order": {"agree": 3, "disagree": 0}, "mean_difference": 0.01, "mean_absolute_difference_as_percent_of_the_mean_size": 20.9, "mean_absolute_difference_in_changes_between_members_as_percent_of_their_mean_size": 21.9}, "rev-vdW-DF2 against r²SCAN+rVV10": {"on_each_member's_sign": {"agree": 3, "disagree": 0}, "on_each_pair's_order": {"agree": 2, "disagree": 0, "too_close_to_tell": 1}, "mean_difference": -0.08, "mean_absolute_difference_as_percent_of_the_mean_size": 55.8, "mean_absolute_difference_in_changes_between_members_as_percent_of_their_mean_size": 15.6}, "RPBE against r²SCAN+rVV10": {"on_each_member's_sign": {"agree": 2, "disagree": 1}, "on_each_pair's_order": {"agree": 1, "disagree": 1, "too_close_to_tell": 1}, "mean_difference": -0.427, "mean_absolute_difference_as_percent_of_the_mean_size": 297.7, "mean_absolute_difference_in_changes_between_members_as_percent_of_their_mean_size": 106.2}}}]}